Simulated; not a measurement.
{"formula": "PuSe2", "space_group": "P4/nmm", "property": "relaxed structure and formation energy", "method": {"name": "r²SCAN", "program": "dft", "known_error": "On compounds of Pa to Cm in our tests, with or without rVV10, it missed over 50 measured formation enthalpies by 0.07 to 0.08 eV per atom and 147 volumes by 2.2% on average."}, "notes": ["A learned potential took the relaxation's first steps, and DFT finished it. No distortion of lower symmetry was looked for, except any that an order of spins or orbitals brings, so the crystal may be unstable against one.", "The hull is built from a list of measured and predicted phases of these elements, in the same method. Most of those were relaxed by a learned potential and then loosely by DFT, which in a few left the potential's cell as it was.", "In our tests the cohesive energies of Th to Cm missed by up to 1 eV per atom.", "The density takes Pu's mass number as 244.", "The states at the Fermi level are averaged over about 0.1 eV.", "A label such as Se1 counts that element's sites, in the structure's order.", "A real form can lie above another if it is made at high pressure or temperature. DFT can also misrank two forms, as r²SCAN puts rutile above anatase, and hcp Co above bcc.", "A partly filled 5f shell has several states in r²SCAN, and a calculation can end in one that is up to 0.1 eV per atom above the lowest, with another gap and another ranking of the magnetic orders.", "The moments on plutonium are the spins alone, without the orbital moment, which opposes the spin and is usually as large or larger. The real moments on plutonium, and their order, may be quite different, or they may vanish. With five 5f electrons plutonium's real moment is about 1 μB at most, and with six it is zero, so a larger spin here doesn't mean a larger real moment.", "Plutonium has no stable isotope, so this crystal is radioactive.", "r²SCAN puts the filled 5f levels of plutonium too high and the empty ones too low, which can close a gap, and then makes its magnetic order unreliable.", "r²SCAN can give a metal moments that are too large, or that the real one lacks, and can choose the wrong order."], "caution": "Some of these results are doubtful; see the notes after them.", "structure": {"origin_choice": 2, "cell": {"a": 4.135, "c": 8.397}, "sites": [["Pu", "2c", 0.25, 0.25, 0.2752], ["Se", "2a", 0.75, 0.25, 0], ["Se", "2c", 0.25, 0.25, 0.6379]], "relaxed_in": "r²SCAN", "before_relaxation": {"source": "a calculated one from the Materials Project", "space_group": "P4/nmm", "origin_choice": 2, "cell": {"a": 4.128, "c": 8.381}, "sites": [["Pu", "2c", 0.25, 0.25, 0.2747], ["Se", "2a", 0.75, 0.25, 0], ["Se", "2c", 0.25, 0.25, 0.6381]]}}, "values": {"formation_energy_eV_per_atom": -1.648, "energy_above_hull_meV_per_atom": 13, "cohesive_energy_eV_per_atom": 4.41, "band_gap_eV": 0.0, "states_at_fermi_level_per_eV_per_atom": 0.62, "unenhanced_sommerfeld_coefficient_mJ_per_K2_per_mol_of_atoms": 1.46, "density_g_per_cm3": 9.3, "volume_Å3_per_atom": 23.93, "magnetic_order": "ferromagnetic", "kind_of_order_is_decided_in_this_method": true, "net_moment_μB_per_formula_unit": 4.99, "formation_energy_with_spin_orbit_eV_per_atom": -1.616, "band_gap_with_spin_orbit_eV": 0.0, "states_at_fermi_level_with_spin_orbit_per_eV_per_atom": 0.44, "dimensions_of_bonding": 3, "is_polar": false, "nearest_neighbours_Å": {"Se–Se": 2.92, "Pu–Se": 3.01}, "neighbours": {"Pu": "9 Se (4 at 3.01, 1 at 3.05 and 4 at 3.10 Å)", "Se1": "4 Se at 2.92 Å and 4 Pu at 3.10 Å", "Se2": "5 Pu (4 at 3.01 and 1 at 3.05 Å)"}, "lowest_mixture_of_other_formulas": [{"formula": "Pu2Se5", "space_group": "P4_2/nmc", "share_of_atoms": 0.583, "formation_energy_eV_per_atom": -1.437, "structure_is_by_analogy": true}, {"formula": "Pu2Se3", "space_group": "Pnma", "share_of_atoms": 0.417, "formation_energy_eV_per_atom": -1.955, "structure_is_from": "the Materials Project"}], "energy_above_that_mixture_meV_per_atom": 5}, "notes_on_the_results": {"notes": ["The values with spin–orbit coupling rest on a further run, with no atom moved and the spins started along c. All the others leave it out. With Pa to Cm we haven't tested the coupling's effect on the formation energy, which can differ much between functionals. The coupling's change in the states at the Fermi level is so large that it may come from a sharp peak in the density of states, and is then unreliable.", "The formation energy is relative to distorted δ-Pu (not its usual form, antiferromagnetic in r²SCAN, unlike the real metal) and trigonal Se.", "The crystal lies 13 meV per atom above another structure of this formula, one built by analogy with a form of NdSe₂, in space group P2_1/c. That structure has a formation energy of −1.661 eV per atom and 24.3 Å³ per atom, and is listed with 12 atoms in its primitive cell. On its own mesh of k-points, that structure's gap is zero in r²SCAN (a full calculation may find another magnetic order, and a gap that differs by about 1 eV).", "The relaxed crystal is itself among the listed phases, one from the Materials Project, and the Materials Project or the COD lists a sample in its space group."]}, "run_times": {"relaxation_and_ground_state": ["r²SCAN single point, 15 runs (spin-polarised): from 13 s (6 atoms, 64 k-points) to 46 s (6 atoms, 576 k-points) on 4 vCPUs (AMD EPYC), summing to 8.0 min.", "r²SCAN single point, 4 runs (spin-polarised): from 13 s (12 atoms, 150 k-points, light settings) to 3.1 min (24 atoms, 216 k-points, light settings) on 16 vCPUs, summing to 4.7 min.", "r²SCAN relaxation, 2 runs (spin-polarised): 38 s (6 atoms, 294 k-points, 6 steps) and 88 s (12 atoms, 288 k-points, 4 steps) on 16 vCPUs (AMD EPYC).", "r²SCAN single point with band energies (6 atoms, 576 k-points, bands at 160 k-points, spin-polarised): 23 s on 16 vCPUs (AMD EPYC).", "r²SCAN single point with density of states (6 atoms, 128 k-points, 1,024-point k-mesh for the density of states, spin-polarised): 30 s on 4 vCPUs (AMD EPYC).", "r²SCAN+SOC single point with density of states (6 atoms, 128 k-points, 1,024-point k-mesh for the density of states): 62 s on 16 vCPUs (AMD EPYC).", "Together these used 2.8 vCPU-hours."]}}